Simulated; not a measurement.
{"formula": "C14H26N2O8", "space_group": "C2", "property": "relaxed structure and formation energy", "method": {"name": "r²SCAN+rVV10", "program": "dft", "known_error": "On molecular and organic crystals with hydrogen in our tests, none with a Hubbard U, it put 14 formation energies 0.1 eV per atom below their measured enthalpies, and made volumes 5% too small, on average. Its competing phases and elements may have used any of our builds. Put on one zero, their energies agreed within 0.13 meV per atom in nine of ten, but about one magnetic run in fifty ended in another state."}, "notes": ["The hull is built from a list of measured and predicted phases of these elements, in the same method. Most of those were relaxed by a learned potential and then loosely by DFT, which in a few left the potential's cell as it was.", "The formation energy leaves out zero-point energy, which matters with so much hydrogen, and in our tests those of compounds rich in N–H bonds lay 0.06 to 0.19 eV per atom below their measured enthalpies.", "The cohesive energy is relative to free atoms, and not to free molecules.", "An organic compound can lie far above the hull and still keep, since its bonds change only over high barriers.", "The groups are judged by their atoms' distances, and leave out bonds to metals.", "A label such as C1 counts that element's sites, in the structure's order.", "The formation energy is relative to graphite, H₂ molecules, O₂ molecules and N₂ molecules.", "Our list of phases has no other structure of this formula, so none was compared.", "In a crystal of molecules, the gap in r²SCAN+rVV10 was typically 35 to 45% narrower than by G₀W₀ in our tests."], "structure": {"cell": {"a": 22.332, "b": 7.022, "c": 5.219, "beta": 90.4}, "sites": [["C", "4c", 0.0086, 0, 0.1227], ["C", "4c", 0.0726, 0.4644, 0.8535], ["C", "4c", 0.072, 0.0198, 0.2002], ["C", "4c", 0.1373, 0.531, 0.8275], ["C", "4c", 0.1454, 0.6452, 0.5823], ["C", "4c", 0.1818, 0.3641, 0.8514], ["C", "4c", 0.2425, 0.432, 0.9514], ["H", "4c", 0.0238, 1.0084, 0.7236], ["H", "4c", 0.0424, 0.5864, 0.8367], ["H", "4c", 0.0647, 0.3979, 1.0397], ["H", "4c", 0.0603, 0.3624, 0.7038], ["H", "4c", 0.1183, 0.7741, 0.5919], ["H", "4c", 0.1475, 0.624, 0.99], ["H", "4c", 0.1309, 0.5637, 0.4142], ["H", "4c", 0.1554, 0.9667, 0.1099], ["H", "4c", 0.1493, 0.2073, 0.5334], ["H", "4c", 0.1648, 0.2626, 0.9914], ["H", "4c", 0.1916, 0.6894, 0.5535], ["H", "4c", 0.2109, 0.3365, 0.4692], ["H", "4c", 0.2148, 0.1361, 0.6494], ["O", "4c", 0.0844, 0.0958, 0.4068], ["O", "4c", 0.1114, 0.9576, 0.0369], ["O", "4c", 0.2166, 0.9607, 0.2103], ["O", "4c", 0.2464, 0.4579, 0.1886], ["N", "4c", 0.1894, 0.2569, 0.608]], "relaxed_in": "r²SCAN+rVV10", "before_relaxation": {"source": "a measured one from the Crystallography Open Database", "space_group": "C2", "cell": {"a": 22.287, "b": 7.31, "c": 5.337, "beta": 91.68}, "sites": [["C", "4c", 0.0092, 0, 0.1187], ["C", "4c", 0.0697, 0.4543, 0.7998], ["C", "4c", 0.0731, 0.0175, 0.1987], ["C", "4c", 0.1336, 0.5258, 0.814], ["C", "4c", 0.1462, 0.653, 0.5986], ["C", "4c", 0.1798, 0.3704, 0.8468], ["C", "4c", 0.2397, 0.4422, 0.9516], ["H", "4c", 0.0194, 0.9885, 0.7587], ["H", "4c", 0.0423, 0.5552, 0.7814], ["H", "4c", 0.0614, 0.3886, 0.9506], ["H", "4c", 0.0649, 0.374, 0.6584], ["H", "4c", 0.1193, 0.7555, 0.6025], ["H", "4c", 0.1369, 0.6001, 0.9667], ["H", "4c", 0.1404, 0.5887, 0.4429], ["H", "4c", 0.1456, 0.9683, 0.1002], ["H", "4c", 0.155, 0.2278, 0.545], ["H", "4c", 0.1641, 0.2841, 0.9694], ["H", "4c", 0.1869, 0.6957, 0.6135], ["H", "4c", 0.2079, 0.3383, 0.5005], ["H", "4c", 0.2134, 0.1698, 0.6439], ["O", "4c", 0.0865, 0.0875, 0.3995], ["O", "4c", 0.1116, 0.9589, 0.0392], ["O", "4c", 0.219, 0.9645, 0.2014], ["O", "4c", 0.2421, 0.4765, 0.1801], ["N", "4c", 0.1901, 0.2659, 0.61]]}}, "values": {"formation_energy_eV_per_atom": -0.49, "energy_above_hull_meV_per_atom": 109, "cohesive_energy_eV_per_atom": 4.51, "band_gap_eV": 3.31, "gap_is_direct": false, "least_direct_gap_eV": 3.34, "density_g_per_cm3": 1.42, "volume_Å3_per_atom": 8.18, "magnetic_order": "none", "covalent_groups_of_non_metals_per_formula_unit": {"C4H4O4": 1, "C5H11NO2": 2}, "dimensions_of_bonding": 0, "is_polar": true, "nearest_neighbours_Å": {"H–N": 1.04, "H–O": 1.05, "C–H": 1.09, "C–O": 1.23}, "neighbours": {"C1": "1 H at 1.09 Å and 2 C at 1.33 and 1.48 Å (C–C–C 122°)", "C2 and C5": "3 H at 1.09 Å and 1 C at 1.52 to 1.53 Å", "C3 and C7": "2 O at 1.23 to 1.31 Å (125 to 126° apart) and 1 C at 1.48 to 1.53 Å", "C4": "1 H at 1.09 Å and 3 C (1 at 1.52, 1 at 1.53 and 1 at 1.54 Å)", "C6": "1 H at 1.09 Å, 1 N at 1.49 Å and 2 C at 1.53 and 1.54 Å", "H1, H2, H3, H4, H5, H6, H7, H10 and H11": "1 C at 1.09 Å", "H8": "1 O at 1.05 Å, facing 1 O at 1.46 Å (O–H···O 175°)", "H9 and H12": "1 N at 1.04 Å, facing 1 O at 1.77 to 1.87 Å (N–H···O 173°)", "H13": "1 N at 1.04 Å, facing 1 O at 1.74 Å (N–H···O 163°)", "O1, O3 and O4": "1 C at 1.23 to 1.26 Å", "O2": "1 H at 1.05 Å and 1 C at 1.31 Å", "N": "3 H at 1.04 Å and 1 C at 1.49 Å"}, "lowest_mixture_of_other_formulas": [{"formula": "H2O", "space_group": "R-3", "share_of_atoms": 0.36, "formation_energy_eV_per_atom": -1.067, "structure_is_from": "the Materials Project"}, {"formula": "NH3·H2O", "space_group": "Pbca", "share_of_atoms": 0.28, "formation_energy_eV_per_atom": -0.675}, {"formula": "C", "share_of_atoms": 0.26}, {"formula": "CH4", "space_group": "I-43m", "share_of_atoms": 0.1, "formation_energy_eV_per_atom": -0.258, "structure_is_from": "the Materials Project"}], "energy_above_that_mixture_meV_per_atom": 109}, "measured": ["The calculation began from the structure of COD 7226716 (Adhikari et al., RSC Adv., 2016, doi:10.1039/C6RA21466E)."], "notes_on_the_results": {"notes": ["DFT reaches this structure both by itself and after a learned potential has taken the relaxation's first steps. No distortion of lower symmetry was looked for, except any that an order of spins or orbitals brings, so the crystal may be unstable against one.", "Its volume ends 6% smaller than in the measured structure from which it began. The calculation leaves out thermal and zero-point expansion.", "The strongest bonds, judged by their lengths, form separate C₅H₁₁O₂N and C₄H₄O₄ groups, and the shortest contact between those is H–O at 1.46 Å. Between atoms other than H it is O–O at 2.51 Å.", "No moments survive from a start with parallel spins.", "The band gap is indirect, from Γ to the zone-boundary point k = (0, 0, 0.5). The least direct gap lies at the zone-boundary point k = (1, 0, −0.5). Here k is in the reciprocal axes of the conventional cell."]}, "run_times": {"relaxation_and_ground_state": ["The learned potential PET-MAD, first guess at the structure, which DFT may not use (50 atoms): 43 s on 4 vCPUs (AMD EPYC).", "r²SCAN+rVV10 single point, 2 runs (50 atoms, 25 k-points, spin-polarised): 12 to 14 s each on 16 vCPUs.", "r²SCAN+rVV10 relaxation, 4 runs (50 atoms): from 18 s (15 k-points, 10 steps) to 50 s (25 k-points, 13 steps) on 16 vCPUs (Intel Xeon), summing to 2.0 min.", "r²SCAN+rVV10 single point with band energies, 3 runs (50 atoms, 25 k-points): from 11 s (bands at 55 k-points) to 37 s (bands at 41 k-points) on 16 vCPUs, summing to 61 s.", "Together these used 58 vCPU-minutes."]}}